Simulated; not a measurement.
{"formula": "Ca2AsP", "space_group": "R3m", "property": "effective masses", "method": {"name": "r²SCAN+rVV10 without spin–orbit coupling or phonons, as the bare bands' conductivity masses, averaged over each edge's carriers at 300 K", "program": "The DFT code and BoltzTraP2 26.3.1"}, "notes": ["A carrier's mass is the harmonic mean over directions.", "The distance to the next band is the least at one k-point, among the states within 0.1 eV of the edge.", "Spin–orbit coupling splits a degenerate valence top, and can make the holes' density-of-states mass lighter.", "Coordinates of k are in the reciprocal axes of the conventional cell."], "caution": "Some of these results are doubtful; see the notes after them.", "structure": {"cell": {"a": 4.507, "c": 34.437}, "sites": [["Ca", "3a", 0, 0, 0], ["Ca", "3a", 0, 0, 0.0929], ["Ca", "3a", 0, 0, 0.2561], ["Ca", "3a", 0, 0, 0.51], ["As", "3a", 0, 0, 0.7074], ["As", "3a", 0, 0, 0.8055], ["P", "3a", 0, 0, 0.6349], ["P", "3a", 0, 0, 0.8772]], "relaxed_in": "r²SCAN+rVV10", "starting_structure": "a calculated one from the Alexandria database"}, "values": {"electron_mass_mₑ": 0.26, "electron_masses_by_direction_mₑ": {"in the ab plane": 0.95, "along c": 0.1}, "electron_density_of_states_mass_mₑ": 0.4, "effective_density_of_conduction_states_at_300_K_per_cm3": 6.4e+18, "conduction_bottom_at": "Γ", "distance_to_the_next_conduction_band_eV": 1.37, "hole_mass_mₑ": 0.58, "hole_masses_by_direction_mₑ": {"in the ab plane": 0.61, "along c": 0.54}, "hole_density_of_states_mass_mₑ": 0.89, "effective_density_of_valence_states_at_300_K_per_cm3": 2.1e+19, "valence_top_at": "zone-boundary point k = (0, 0, 1.5)", "distance_to_the_next_valence_band_eV": 0.0}, "ground_state": {"method": "r²SCAN+rVV10", "program": "dft", "energy_above_hull_meV_per_atom": 87, "magnetic_order": "none"}, "notes_on_the_results": {"notes": ["Two bands meet at the valence top, to within 5 meV.", "The gap of these bands, 0.19 eV, is well under HSE06's with spin–orbit coupling, 0.49, so a light band's mass is probably too light.", "The remaining notes are on the crystal's structure and ground state.", "Another structure of this formula, one from Alexandria in space group P-6m2, lies 69 meV per atom below the crystal.", "In r²SCAN+rVV10, a gap as narrow as this crystal's is often half the real one, or less."], "on_the_method": {"known_error": "These bands' gap is far from HSE06's, which our tests don't cover, and a light band's mass can then be off by a factor of two or more."}}, "run_times": {"this_property": ["r²SCAN+rVV10 single point with band energies, 2 runs (8 atoms, 121 k-points): 14 s (bands at 42 k-points) and 15 s (bands at 46 k-points) on 4 vCPUs (Intel Xeon).", "r²SCAN+rVV10 single point with band energies, 4 runs (8 atoms, 121 k-points): from 8 s (bands at 141 k-points) to 18 s (bands at 320 k-points) on 16 vCPUs, summing to 50 s.", "BoltzTraP2, band interpolation and Boltzmann transport (8 atoms, 3 bands, 310 irreducible k-points): 21 s on 4 vCPUs (Intel Xeon).", "Together these used 17 vCPU-minutes."]}}